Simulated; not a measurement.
{"material": "amorphous SiO₂/largely crystalline HfO₂ with an oxide layer of 75% Mo and 25% Te", "family": "dipole layers between amorphous silica and largely crystalline hafnia", "design": {"dopant": "Te", "codopant": "Mo", "share": 75}, "added_cations_1e14_per_cm2": {"Mo": 5.44, "Te": 1.81}, "method": "Learned potentials made this structure. NEP89 quenched the two films, and PET-MAD relaxed them, and then, with every mass set to 25 u, melted the middle of the stack at 5000 K, held it at 3200 K for 4.5 ps, cooled it to 1400 K in 9 ps and then to 100 K, and relaxed it. r²SCAN at 500 eV (PAW, Γ point, dipole correction) then relaxed it for up to 12 steps, towards 0.12 eV/Å. Atoms tagged 0 stayed where the potentials put them, and those tagged 2 moved as one body. The undoped stacks' and crystalline oxides' values were calculated beforehand in the DFT code, with the same PAW files. A threshold shift is the vacuum step of a blank, which is the same stack with a layer of HfO₂, less this stack's.", "check_against_measurements": "This method missed its check: for six elements, differences between mean shifts were 0.32 V off, where 0.25 was allowed and predicting no change gives 0.44. That supports a large change's direction, and not its size. The other quantities are unchecked. No measured shift was compared for Mo. No measured shift was compared for Te.", "limits": "There is no silicon channel, gate metal or fixed charge, and the layer was put at the interface by hand. The potentials have no explicit long-range electrostatics. PET-MAD's energies favour large dipoles more than r²SCAN's do, so it probably exaggerates differences between layers. The slab's free faces can set its gap. The melt's height is fixed by an assumed volume for each oxide, which the added thickness mostly repeats.", "note": "This is one small glass. Its step scatters from glass to glass by 0.6 to 1.2 V, depending on the layer, so only the mean of many is a prediction. A state's shares are as the DFT code divides it among the atoms, and another division would give other shares.", "zero_of_the_shifts": "The blank only adds HfO₂ to HfO₂, which should shift nothing, yet its vacuum step lies 0.26 ± 0.05 V from that of the stack with no layer, for an unknown cause. So the zero of these shifts is unsure by about that much, and those from the blank were mostly more negative than the measured ones.", "threshold_shift_of_all_cells_V": {"mean": -0.479, "standard_error": 0.072, "cells": 123, "mean_from_the_stack_with_no_layer": -0.195}, "r2SCAN": {"vacuum_step_hafnia_less_silica_eV": -0.408, "slab_gap_eV": 1.85, "highest_filled_state_shares": {"O": 0.94, "Si": 0.0, "Hf": 0.05, "Mo": 0.0, "Te": 0.01}, "lowest_empty_state_shares": {"O": 0.41, "Si": 0.01, "Hf": 0.01, "Mo": 0.56, "Te": 0.01}, "threshold_shift_V": -1.053, "largest_force_left_eV_per_angstrom": 0.11, "dopants": {"Mo": {"effective_coordination_number": 3.76, "oxygen_bond_angstrom": 1.762, "share_of_its_oxygens_on_Si": 0.14, "share_of_its_oxygens_on_Hf": 0.32}, "Te": {"effective_coordination_number": 3.19, "oxygen_bond_angstrom": 1.906, "share_of_its_oxygens_on_Si": 0.14, "share_of_its_oxygens_on_Hf": 0.43}}, "Si_O_Si_bridges": 46, "oxygens_on_one_Si": 4, "O_O_bonds": 0}, "structure_from_the_learned_potentials": {"cell_angstrom": [10.5, 10.5, 31.0], "elements": "O Si O O O O O O O O O O O Si Si Si O O Si Si O O O O Si Si O Si Si O Si O Si O O O O Si O Si Si O O O Si O O O O O Si O O O O O O O Si O Si O Si O O Si Si Si Si O O O Hf O O Hf Hf O O O O O O O O O O O O Hf O O O Hf O Hf O O O O O O Hf O Hf O O Hf Hf Hf O O Hf O O O Hf Hf O O O O Hf O Hf Hf O Hf O Hf O Hf O O Hf Hf O O O Hf O O O Hf O Mo O O O Mo O O Te O O O Mo Mo Mo O Te O O Mo O O O O O O O O O O", "tags": "011001110001000011001101111100011001001110000010100101100001111000110011111211222221112122211112112122211122112122221122112121221122211222111212111111111111111111111111111111", "positions_angstrom": [[9.02, 7.674, 6.299], [6.685, 8.371, 13.434], [3.503, 7.371, 10.869], [6.569, 7.898, 8.909], [5.704, 0.952, 7.951], [5.29, 8.149, 12.63], [8.682, 7.782, 10.565], [2.355, 1.721, 10.116], [7.184, 9.766, 6.361], [5.627, 4.313, 5.733], [6.888, 3.154, 7.618], [7.608, 1.842, 14.973], [9.786, 10.264, 6.259], [10.114, 6.482, 6.637], [3.222, 9.884, 6.579], [6.782, 3.162, 5.99], [8.057, 7.577, 13.026], [0.065, 8.616, 12.164], [4.653, 4.762, 6.999], [9.652, 3.538, 6.274], [5.771, 5.743, 10.603], [1.321, 5.892, 10.708], [3.261, 10.345, 8.131], [5.611, 3.031, 9.962], [4.937, 4.341, 10.733], [2.693, 6.282, 9.989], [1.739, 9.664, 10.201], [9.357, 7.487, 12.021], [9.175, 4.836, 8.896], [6.327, 1.685, 5.499], [5.993, 0.391, 6.427], [8.292, 1.409, 12.179], [1.308, 9.636, 11.775], [0.166, 2.249, 6.132], [3.303, 5.57, 6.574], [9.952, 5.972, 12.282], [5.41, 5.811, 7.965], [2.508, 6.942, 6.991], [3.064, 1.993, 12.602], [4.619, 2.261, 12.905], [7.791, 8.787, 9.641], [2.224, 7.022, 8.584], [3.272, 8.268, 6.499], [9.987, 6.098, 8.229], [8.67, 9.215, 6.79], [1.891, 0.118, 5.958], [7.207, 10.02, 10.581], [4.352, 3.371, 7.835], [5.624, 1.238, 12.126], [10.084, 5.055, 5.827], [0.534, 0.724, 6.661], [9.74, 4.295, 10.284], [1.067, 7.062, 6.28], [0.901, 0.704, 12.092], [4.856, 3.789, 12.281], [8.748, 9.251, 8.411], [8.274, 3.358, 5.418], [9.363, 3.619, 7.857], [5.638, 2.512, 8.424], [1.015, 3.48, 11.872], [7.028, 0.408, 11.969], [2.691, 9.198, 12.55], [0.275, 4.872, 11.358], [4.597, 10.316, 5.859], [0.81, 0.624, 8.291], [6.348, 6.304, 9.165], [1.776, 2.023, 11.645], [3.686, 7.902, 12.396], [2.168, 0.381, 9.181], [7.698, 5.417, 9.16], [7.049, 9.919, 13.249], [3.514, 4.844, 10.061], [7.485, 7.709, 20.076], [0.424, 6.246, 21.662], [9.289, 1.028, 19.504], [2.086, 0.818, 25.15], [2.142, 10.294, 21.464], [9.159, 7.385, 15.819], [3.835, 7.217, 25.581], [3.835, 10.024, 25.522], [7.334, 10.026, 25.53], [7.337, 1.967, 25.58], [3.836, 4.775, 25.527], [7.299, 0.868, 21.265], [0.627, 2.754, 18.102], [0.342, 3.714, 21.878], [9.076, 4.821, 23.574], [6.445, 8.035, 15.031], [9.085, 7.543, 23.766], [9.085, 0.821, 25.152], [5.584, 10.069, 23.568], [4.009, 2.54, 17.502], [2.223, 3.709, 20.035], [5.454, 10.097, 21.437], [7.331, 8.888, 21.852], [2.086, 6.069, 25.154], [7.155, 6.15, 21.279], [3.816, 9.021, 21.941], [9.075, 10.07, 23.568], [7.94, 9.796, 17.438], [7.334, 4.777, 25.535], [5.585, 4.821, 23.573], [5.587, 0.82, 25.153], [9.785, 4.389, 16.466], [5.406, 5.031, 21.412], [3.711, 7.604, 17.766], [3.836, 1.965, 25.58], [0.337, 3.406, 24.054], [3.793, 2.294, 20.32], [0.424, 7.649, 20.168], [2.083, 4.817, 23.571], [1.924, 3.947, 15.989], [3.838, 8.655, 24.051], [2.087, 2.29, 23.762], [5.586, 7.542, 23.768], [2.083, 10.066, 23.567], [3.983, 9.328, 18.752], [9.129, 5.074, 21.415], [0.334, 10.025, 25.519], [0.337, 7.217, 25.58], [3.847, 1.024, 21.875], [9.15, 8.928, 19.961], [0.336, 8.654, 24.05], [4.788, 0.531, 19.653], [7.336, 3.41, 24.057], [7.417, 2.544, 20.204], [7.337, 7.219, 25.582], [3.837, 3.406, 24.054], [0.414, 8.933, 21.832], [0.503, 2.498, 20.182], [0.338, 1.966, 25.579], [9.084, 6.071, 25.157], [5.588, 2.293, 23.768], [7.416, 3.697, 21.916], [9.113, 10.287, 21.432], [5.587, 6.07, 25.158], [9.086, 2.294, 23.766], [0.335, 4.775, 25.525], [2.059, 6.353, 19.711], [2.184, 5.145, 21.512], [3.843, 3.628, 21.942], [2.086, 7.54, 23.764], [0.489, 7.775, 17.981], [7.335, 8.66, 24.054], [2.23, 9.097, 19.763], [0.448, 7.718, 16.241], [1.524, 6.45, 15.557], [3.853, 6.147, 21.82], [4.198, 10.348, 16.939], [3.817, 1.459, 16.184], [2.141, 1.368, 15.875], [8.098, 3.998, 13.383], [3.396, 5.836, 18.335], [9.134, 3.62, 19.978], [9.76, 1.28, 16.605], [9.217, 6.472, 19.883], [8.64, 2.442, 13.763], [7.402, 7.012, 16.258], [8.548, 0.851, 17.795], [4.681, 2.081, 14.55], [2.933, 5.288, 14.64], [3.196, 6.843, 13.485], [4.897, 5.714, 19.422], [0.388, 3.114, 16.368], [7.244, 2.027, 18.108], [4.249, 5.596, 15.83], [0.244, 0.98, 21.602], [7.119, 7.204, 17.977], [2.098, 1.199, 19.936], [5.598, 3.309, 20.087], [0.897, 9.215, 15.634], [5.628, 8.678, 19.819], [10.323, 2.584, 14.495], [7.148, 5.411, 15.91]]}, "structure_after_r2SCAN": {"cell_angstrom": [10.5, 10.5, 31.0], "elements": "O Si O O O O O O O O O O O Si Si Si O O Si Si O O O O Si Si O Si Si O Si O Si O O O O Si O Si Si O O O Si O O O O O Si O O O O O O O Si O Si O Si O O Si Si Si Si O O O Hf O O Hf Hf O O O O O O O O O O O O Hf O O O Hf O Hf O O O O O O Hf O Hf O O Hf Hf Hf O O Hf O O O Hf Hf O O O O Hf O Hf Hf O Hf O Hf O Hf O O Hf Hf O O O Hf O O O Hf O Mo O O O Mo O O Te O O O Mo Mo Mo O Te O O Mo O O O O O O O O O O", "tags": "011001110001000011001101111100011001001110000010100101100001111000110011111211222221112122211112112122211122112122221122112121221122211222111212111111111111111111111111111111", "positions_angstrom": [[9.02, 7.674, 6.299], [6.752, 8.464, 13.356], [3.583, 7.426, 10.791], [6.569, 7.898, 8.909], [5.704, 0.952, 7.951], [5.392, 8.328, 12.478], [8.735, 7.762, 10.517], [2.381, 1.725, 10.09], [7.184, 9.766, 6.361], [5.627, 4.313, 5.733], [6.888, 3.154, 7.618], [7.601, 2.14, 14.684], [9.786, 10.264, 6.259], [10.114, 6.482, 6.637], [3.222, 9.884, 6.579], [6.782, 3.162, 5.99], [8.099, 7.632, 12.956], [0.1, 8.647, 12.134], [4.653, 4.762, 6.999], [9.652, 3.538, 6.274], [5.799, 5.758, 10.614], [1.391, 5.937, 10.739], [3.261, 10.345, 8.131], [5.635, 3.049, 9.949], [4.974, 4.356, 10.72], [2.741, 6.313, 9.981], [1.739, 9.665, 10.181], [9.409, 7.514, 11.978], [9.175, 4.836, 8.896], [6.327, 1.685, 5.499], [5.993, 0.391, 6.427], [8.275, 1.477, 11.945], [1.344, 9.658, 11.761], [0.166, 2.249, 6.132], [3.303, 5.57, 6.574], [10.026, 6.021, 12.278], [5.41, 5.811, 7.965], [2.508, 6.942, 6.991], [3.101, 2.015, 12.554], [4.668, 2.232, 12.818], [7.806, 8.759, 9.628], [2.224, 7.022, 8.584], [3.272, 8.268, 6.499], [9.987, 6.098, 8.229], [8.67, 9.215, 6.79], [1.891, 0.118, 5.958], [7.21, 9.978, 10.545], [4.352, 3.371, 7.835], [5.612, 1.188, 12.002], [10.084, 5.055, 5.827], [0.534, 0.724, 6.661], [9.784, 4.343, 10.278], [1.067, 7.062, 6.28], [0.934, 0.725, 12.07], [4.917, 3.778, 12.255], [8.748, 9.251, 8.411], [8.274, 3.358, 5.418], [9.363, 3.619, 7.857], [5.638, 2.512, 8.424], [1.072, 3.508, 11.8], [7.051, 0.42, 11.882], [2.748, 9.232, 12.495], [0.325, 4.913, 11.347], [4.597, 10.316, 5.859], [0.81, 0.624, 8.291], [6.348, 6.304, 9.165], [1.803, 2.04, 11.615], [3.798, 7.988, 12.303], [2.168, 0.381, 9.181], [7.698, 5.417, 9.16], [7.17, 10.01, 13.22], [3.551, 4.866, 10.06], [7.867, 7.6, 19.684], [0.795, 6.16, 21.25], [9.628, 0.898, 19.037], [2.471, 0.727, 24.706], [2.53, 10.204, 21.035], [9.376, 7.22, 15.44], [4.22, 7.126, 25.137], [4.22, 9.933, 25.078], [7.719, 9.934, 25.086], [7.722, 1.876, 25.136], [4.221, 4.683, 25.083], [7.673, 0.76, 20.834], [0.898, 2.615, 17.672], [0.715, 3.626, 21.438], [9.461, 4.73, 23.13], [6.503, 8.038, 14.92], [9.469, 7.451, 23.322], [9.47, 0.729, 24.708], [5.969, 9.978, 23.124], [4.117, 2.356, 17.418], [2.568, 3.612, 19.574], [5.826, 10.0, 21.003], [7.719, 8.779, 21.425], [2.471, 5.978, 24.71], [7.514, 6.022, 20.835], [4.196, 8.922, 21.488], [9.46, 9.978, 23.124], [8.256, 9.604, 17.005], [7.718, 4.685, 25.091], [5.97, 4.729, 23.129], [5.972, 0.728, 24.71], [10.034, 4.373, 16.209], [5.751, 4.921, 20.964], [4.088, 7.418, 17.337], [4.22, 1.874, 25.136], [0.721, 3.314, 23.61], [4.154, 2.189, 19.815], [0.788, 7.557, 19.766], [2.468, 4.725, 23.128], [2.107, 3.732, 15.456], [4.222, 8.563, 23.607], [2.471, 2.199, 23.318], [5.971, 7.45, 23.324], [2.468, 9.974, 23.123], [4.348, 9.126, 18.369], [9.507, 4.966, 20.978], [0.718, 9.933, 25.076], [0.721, 7.126, 25.136], [4.24, 0.934, 21.405], [9.525, 8.829, 19.534], [0.721, 8.562, 23.606], [5.112, 0.354, 19.202], [7.721, 3.319, 23.613], [7.796, 2.437, 19.791], [7.722, 7.127, 25.138], [4.221, 3.314, 23.61], [0.789, 8.85, 21.404], [0.87, 2.401, 19.76], [0.722, 1.874, 25.135], [9.469, 5.98, 24.713], [5.973, 2.201, 23.324], [7.814, 3.583, 21.476], [9.488, 10.179, 21.015], [5.972, 5.979, 24.714], [9.471, 2.202, 23.322], [0.719, 4.684, 25.081], [2.376, 6.241, 19.248], [2.554, 5.048, 21.075], [4.196, 3.536, 21.473], [2.47, 7.448, 23.32], [0.785, 7.816, 17.569], [7.72, 8.568, 23.61], [2.6, 8.966, 19.355], [0.65, 7.614, 15.853], [1.731, 6.286, 15.303], [4.221, 6.063, 21.356], [4.448, 10.224, 16.573], [3.944, 1.352, 16.013], [2.287, 1.17, 15.68], [8.188, 4.154, 12.948], [3.668, 5.667, 17.885], [9.504, 3.515, 19.531], [9.924, 1.236, 16.126], [9.594, 6.368, 19.46], [8.655, 2.605, 13.445], [7.611, 6.907, 15.915], [8.827, 0.678, 17.386], [4.796, 2.027, 14.434], [3.082, 5.192, 14.252], [3.45, 6.92, 13.424], [5.157, 5.479, 18.956], [0.538, 3.035, 15.988], [7.501, 1.802, 17.715], [4.44, 5.273, 15.416], [0.583, 0.899, 21.166], [7.414, 6.986, 17.64], [2.437, 1.09, 19.511], [5.984, 3.165, 19.665], [1.065, 9.06, 15.112], [6.016, 8.532, 19.41], [10.36, 2.665, 14.119], [7.283, 5.337, 15.488]]}, "run_times": ["melt and quench of 2 cells with the learned potential PET-MAD, 64 runs (174 atoms): 2,649 to 7,517 s each on 4 vCPUs (AMD EPYC, Intel Xeon).", "r²SCAN relaxation, 128 runs (174 atoms): 119 to 996 s each on 16 vCPUs (AMD EPYC, Intel Xeon).", "HSE06 single point, 4 runs (174 atoms): 611 to 1,104 s each on 16 vCPUs (AMD EPYC, Intel Xeon)."]}